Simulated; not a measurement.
{"formula": "Zr2PdSb3", "space_group": "P-4m2", "property": "surface energy and work function", "of": {"face": "(1 0 0)", "termination": "half a plane of ZrSb2, with ZrPdSb at 1.97 Å beneath it as cut"}, "method": {"name": "r²SCAN on a slab", "program": "dft", "known_error": "In our r²SCAN tests, work functions were 0.2 eV too low on average and up to 0.7 (37 faces of 16 crystals), and five elements' mean surface energies within 21% of measurement; compounds' are untested."}, "notes": ["The surface stress is rough: in our test on one face of a metal, it went from 0.8 to 1.9 N/m with the mesh and the thickness.", "The cut leaves half of one plane on each side, and a face that ends in a whole plane can have very different values.", "The cut breaks 14.6 Zr–Sb (2.97 to 3.01 Å), 5.8 Pd–Sb (2.79 Å) and 2.9 Zr–Pd (3.01 Å) bonds per nm², for the two new faces together.", "The slab is bare and stoichiometric. A learned potential (PET-OMat) chose its cut and starting positions, from which r²SCAN relaxed it, with its middle held. A reconstruction may have been missed, and no other thickness was tried.", "The values leave out spin–orbit coupling."], "structure": {"cell": {"a": 3.949, "c": 8.665}, "sites": [["Zr", "2g", 0, 0.5, 0.2622], ["Pd", "1a", 0, 0, 0], ["Sb", "1b", 0.5, 0.5, 0], ["Sb", "2g", 0, 0.5, 0.6196]], "relaxed_in": "r²SCAN", "starting_structure": "a calculated one from the Materials Project", "slab": {"atoms": 48, "thickness_A": 15.8, "surface_cell": {"a": 3.95, "b": 17.33, "gamma": 90.0}}}, "values": {"surface_energy_J_per_m2": 1.26, "work_function_eV": 4.43, "tensile_surface_stress_averaged_over_directions_N_per_m": 1.4, "outer_atoms_move_out_from_slab_middle_A": {"Zr": -0.29, "Sb": {"least": -0.12, "greatest": 0.17}}}, "ground_state": {"method": "r²SCAN", "program": "dft", "energy_above_hull_meV_per_atom": 87, "magnetic_order": "none"}, "notes_on_the_results": {"notes": ["Another cut of this face gives 1.3 J/m², as the mean of its two sides."]}, "run_times": {"this_property": ["The learned potential PET-OMat, first guess at the structure, which DFT may not use (6 atoms): 9 s on 4 vCPUs (AMD EPYC).", "The learned potential PET-OMat, screening and relaxations of candidate slabs, 3 runs (at most 112 atoms): from 60 s (1 face) to 3.5 min (12 faces) on 16 vCPUs (AMD EPYC), summing to 5.6 min.", "r²SCAN relaxation in a fixed cell, 5 runs (cell with vacuum): from 15 s (12 atoms, 100 k-points, 4 steps) to 2.0 min (48 atoms, 30 k-points, 5 steps) on 16 vCPUs (AMD EPYC), summing to 6.2 min.", "r²SCAN single point, 4 runs: from 45 s (6 atoms, 1,568 k-points) to 76 s (6 atoms, 1,596 k-points) on 4 vCPUs (AMD EPYC), summing to 3.7 min.", "r²SCAN single point, 6 runs: from 33 s (12 atoms, 798 k-points) to 2.1 min (48 atoms, 56 k-points, cell with vacuum) on 16 vCPUs (AMD EPYC), summing to 6.8 min.", "Together these used 5.2 vCPU-hours.", "These runs were for 5 cuts of its faces together."]}}